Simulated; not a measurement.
{"formula": "LuGa3", "space_group": "Pm-3m", "property": "orbital make-up of the electronic states", "method": {"name": "r²SCAN, with Löwdin's projections of the states", "program": "our DFT code", "known_error": "In our tests on 61 crystals, our DFT code and VASP agreed within 0.05 eV on a centre and 1 point on a share nine times in ten, but another choice of orbitals often changes a share by 10 to 60% of itself, and typically moves a centre by 0.1 eV, or by 0.3 for an early metal's d and 0.7 for a metal's p."}, "notes": ["Our DFT code projects the states on free atoms' orbitals, made orthogonal by Löwdin's method, and our own script averages over energy, so counts and shares are approximate.", "A shell's centre is the mean energy of the middle 80% of its filled states, over all its element's atoms, and its marks are the means around their 10% and 90% points. Its count includes its share of the bonds, so a formally empty shell has one too.", "Energies are from the Fermi level, and states are counted down to −12 eV, or −17 for Lu 5d, Ga 4s and Ga 4p. A shell may have gaps between its marks, so its centre is a mean and needn't be a level. Weight in a distant band can pull a mark far out, and the centre too.", "Densities of states are of both spins, and are converged to about 5%, except beside narrow peaks and in dips. Those at the Fermi level are averaged over about 0.1 eV, so beside a steep edge they take in its tail.", "The rest of the states lies in shells that aren't named, such as most elements' outer s, or in no orbital, as between the atoms. Most metals' empty p shells aren't projected on, so their neighbours' counts and shares take in part of that weight.", "The d shell of Lu is wide enough to take in part of the neighbours' states, so its weight in the filled states and at the Fermi level can be too high.", "r²SCAN puts Lu's filled 4f levels too high, so their centre is too shallow.", "These states are calculated without spin–orbit coupling, which would split Lu 4f."], "structure": {"cell": {"a": 4.163}, "sites": [["Lu", "1a", 0, 0, 0], ["Ga", "3c", 0, 0.5, 0.5]], "relaxed_in": "r²SCAN", "starting_structure": "a measured one from the Crystallography Open Database"}, "values": {"filled_shells": {"Lu 5d": {"electrons_per_atom": 2.6, "centre_eV": -2.99, "lower_mark_eV": -7.3, "upper_mark_eV": -0.5}, "Lu 4f": {"electrons_per_atom": 14.0, "centre_eV": -4.85, "lower_mark_eV": -4.9, "upper_mark_eV": -4.8}, "Ga 4s": {"electrons_per_atom": 1.0, "centre_eV": -6.29, "lower_mark_eV": -9.8, "upper_mark_eV": -2.1}, "Ga 4p": {"electrons_per_atom": 1.9, "centre_eV": -3.62, "lower_mark_eV": -8.4, "upper_mark_eV": -0.9}}, "states_at_the_fermi_level_per_eV_per_atom": 0.41, "mean_states_per_eV_per_atom_in_ranges_from_the_fermi_level": {"−1.5 to 0 eV": 0.36, "−0.3 to 0 eV": 0.44, "0 to 0.3 eV": 0.32, "0 to 1.5 eV": 0.36}, "shares_at_the_fermi_level_percent": {"Ga 4p": 45, "Lu 5d": 27, "Ga 4s": 23, "the rest": 4}, "states_at_the_fermi_level_per_eV_per_atom_of_its_element": {"Lu 5d": 0.44, "Lu 4f": 0.008, "Ga 4s": 0.13, "Ga 4p": 0.25}}, "ground_state": {"method": "r²SCAN", "program": "our DFT code", "energy_above_hull_meV_per_atom": 0, "magnetic_order": "none"}, "notes_on_the_results": {"notes": ["Within 1.5 eV of the Fermi level the density of states, per eV and atom and averaged over about 0.1 eV, is highest (0.57) at the lower end of that range. Within 1.5 eV of the Fermi level it is lowest (0.20) at +0.40 eV."]}, "run_times": {"this_property": ["Our DFT code, r²SCAN single point with density of states (4 atoms, 9×9×9 k-mesh, 16×16×16 k-mesh for the density of states): 13 s on 4 vCPUs (AMD EPYC)."]}}